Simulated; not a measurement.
{"material": "NbGe₂ on InGaAs₂(110)", "family": "semiconductors under one contact", "design": {"semiconductor": "InGaAs2", "face": "(110)", "contact": "NbGe2"}, "name": "NbGe₂ on InGaAs₂(110)", "semiconductor": "InGaAs2", "semiconductor_face": "(110)", "contact": "NbGe2", "contact_structure": "CrSi₂ type", "contact_space_group": "P6_222", "spin": "none, so any magnetic order is left out", "terminating_element": null, "segregated_element": null, "method": "Periodic cells of alternating semiconductor and contact, each with two interfaces and its own orientation of the contact, which takes the strain. The learned potential PET-MAD chose each cell's endings and arrangement. Our DFT code then relaxed all but the semiconductor's middle in r²SCAN (PAW, 480 eV). A barrier joins r²SCAN's Fermi level to the bulk's HSE06 band edges through the electrostatic potential in that middle, with spin–orbit coupling in the valence edge. It and the interface energy are means of the cell's two interfaces. The interface energy is against the bulk semiconductor and the strained contact, whose strain energy is the learned potential's, at the chemical potentials given, which are in the middle of any range that is left free, and against the pure element for any added atoms. That with no reservoir has each cell at the potentials that favour it least, of those that the two crystals allow with the difference between the two mixed elements held as given. A relaxation has settled once its forces are under 0.12 eV/Å and the next step promises under 0.03 eV, or once they are under 0.35 eV/Å and two steps have gained under 0.03 eV.", "check_against_measurements": {"summary": "The calculated electron barriers were compared with 84 published values, for cleanly laid metals and a few silicides on 16 semiconductors, and their difference between two semiconductors under one contact was 0.42 eV off (root mean square), or 0.38 eV without two partly finished cases. Diamond, SiC, GaN and ZnO were then set aside, as their barriers had been 0.6 to 1.2 eV off in separate checks of changing the contact, and on the other eleven it was 0.30 eV off, against 0.58 eV for predicting none, with barriers that were 0.16 eV too low on average, and nearly 0.4 eV on ZnS, ZnTe and CdTe. The difference between two contacts on one III–V crystal was worse than predicting none, and so was that between two nitrides or other such compounds on Si or Ge. On Ge, counting a later comparison, six of the seven contacts that were calculated under 0.35 eV measure 0.49 to 0.60. The ordered alloys, InAs, GaSb, AlSb, AlP, BP, BAs, BeTe, CdSe, the polar faces of CdS, compound contacts on any of these but Si and Ge, hole barriers, interface energies and the effect of changing the face are unchecked.", "properties": {"electron barrier": {"bar": "missed, with an error in a change of 0.42 eV, against a bar of 0.40 and 1.50 for predicting no change, once two partly finished cases are counted", "least_change_taken_as_resolved": "0.45 eV"}}, "failed": {"a barrier's change between two contacts on one III–V crystal": "an error in a change of 0.22 eV, against a bar of 0.40 and 0.17 for predicting no change", "a barrier's change between two nitrides or other such compounds on Si or Ge": "an error in a change of 0.36 eV, against a bar of 0.40 and 0.26 for predicting no change"}}, "notes": ["with one cell, the barrier is that of the arrangement found, and another search could give a different one", "arsenic's chemical potential is against its layers as r²SCAN relaxed them, which lie much further apart than in grey arsenic", "every interface is clean and at 0 K; the search lets the outer 3 to 4 Å of each crystal mix, which for a reactive metal can take up most or all of the contact, as that may be only 11 Å thick", "the search is short and can miss the lowest arrangement, and the barriers have no image lowering or band bending", "the k-mesh is shifted to leave out the zone's centre, so states at a band's very edge aren't sampled; a negative barrier means that the Fermi level lies in the band, and its size is rough", "VASP supplied the band edges' small steps from the k-mesh to the true extrema, and the spin–orbit shift", "the two mixed elements' chemical potentials differ as the energies of formation of InAs and GaAs do, or as nearly as the contact allows", "InGaAs₂ is an ordered crystal, which stands for the alloy with equal parts"], "caution": "Some of these results are doubtful; see the notes after them.", "electron_barrier_eV": -0.07, "hole_barrier_eV": 0.58, "hse06_band_gap_eV": 0.52, "interface_energy_J_per_m2": 0.96, "interface_energy_with_no_reservoir_J_per_m2": 1.16, "values_are": "means over the cells", "cells_without_a_result": 0, "barrier_standard_error_eV": 0.14, "barrier_standard_error_is": "from the 0.14 eV by which such a contact's cells usually scatter", "chemical_potentials_against_the_elements_eV": {"In": -0.36, "Ga": -0.49, "As": -0.36, "Nb": -0.49, "Ge": -0.25}, "cells": [{"contact_face": "(10-10)", "contact_strains_percent": [0.4, -3.2], "area_angstrom2": 98.4, "formula": "As53Ga27Ge59In24Nb33", "electron_barrier_eV": -0.07, "hole_barrier_eV": 0.58, "interface_energy_J_per_m2": 0.96, "k_mesh": [4, 2, 1], "largest_force_eV_per_angstrom": 0.054, "relaxation_settled": true, "thickest_mixed_layer_angstrom": 1.5, "contact_atoms": 92, "contact_atoms_over_3.6_angstrom_from_the_semiconductors": 54, "structure_from_the_learned_potential": {"lattice_angstrom": [[8.308, 0.0, 0.0], [0.0, 11.84, 0.0], [-0.017, 5.881, 42.046]], "species": ["Nb", "Nb", "Nb", "Ge", "Ge", "Ge", "Ge", "Ge", "Ge", "Ge", "As", "Ge", "Nb", "Nb", "Nb", "Nb", "Nb", "Nb", "Ge", "Ge", "Ge", "As", "As", "Ga", "Ga", "As", "Ga", "As", "Ga", "As", "As", "In", "In", "As", "In", "As", "In", "Ga", "Ga", "Ga", "As", "Ga", "As", "As", "As", "As", "In", "As", "In", "As", "In", "As", "In", "Ga", "As", "Ga", "As", "Ga", "As", "Ga", "As", "As", "In", "As", "In", "As", "In", "As", "In", "Ga", "As", "Ga", "As", "Ga", "As", "Ga", "As", "As", "In", "As", "In", "As", "In", "As", "In", "Ga", "As", "Ga", "As", "Ga", "As", "Ga", "As", "As", "As", "As", "As", "In", "In", "In", "In", "Ga", "Ga", "As", "As", "Ga", "Ga", "As", "As", "As", "As", "In", "In", "In", "As", "In", "As", "Ga", "Ge", "As", "As", "Ga", "Ga", "As", "As", "Ge", "Ge", "Nb", "Nb", "Nb", "Nb", "Nb", "Nb", "Ge", "Ge", "Ge", "Ge", "Ge", "Ge", "Ge", "Ge", "Ge", "Nb", "Nb", "Nb", "Ge", "Ge", "Ge", "Ge", "Ge", "Ge", "Ge", "Ge", "Ge", "Nb", "Nb", "Nb", "Nb", "Nb", "Nb", "Ge", "Ge", "Ge", "Ge", "Ge", "Ge", "Ge", "Ge", "Ge", "Nb", "Nb", "Nb", "Ge", "Ge", "Ge", "Ge", "Ge", "Ge", "Ge", "Ge", "Ge", "Nb", "Nb", "Nb", "Nb", "Nb", "Nb", "Ge", "Ge", "Ge", "Ge", "Ge", "Ge", "Ge", "Ge", "Ge"], "cartesian_positions_angstrom": [[1.183, 6.754, -15.734], [6.741, 10.719, -15.71], [3.938, 2.832, -15.713], [2.321, 9.08, -15.051], [5.592, 8.372, -15.056], [8.307, 4.451, -14.953], [5.119, 5.138, -14.983], [2.824, 0.514, -14.862], [7.839, 1.158, -14.728], [8.147, 8.708, -14.336], [2.568, 4.856, -14.293], [5.304, 0.809, -14.256], [1.478, 2.575, -13.602], [4.214, 10.244, -13.594], [6.919, 6.468, -13.618], [3.717, 7.154, -13.565], [1.011, 10.994, -13.539], [6.436, 3.159, -13.53], [6.765, 10.453, -12.882], [3.918, 3.023, -12.867], [1.158, 6.774, -12.787], [2.257, 9.129, -12.069], [5.695, 8.173, -11.98], [8.15, 4.545, -11.896], [4.998, 5.242, -11.901], [1.881, 1.04, -11.511], [4.218, 11.776, -11.37], [6.193, 1.581, -11.34], [8.021, 11.833, -11.04], [4.226, 4.562, -9.494], [0.075, 4.522, -9.394], [2.121, 2.902, -9.451], [2.062, 9.078, -9.375], [4.139, 10.615, -9.192], [6.015, 8.831, -9.355], [8.129, 10.378, -9.136], [6.284, 3.001, -9.17], [4.146, 5.875, -7.338], [0.048, 5.927, -7.315], [8.298, 11.854, -7.194], [2.106, 7.316, -7.388], [4.144, 11.901, -7.16], [6.222, 7.222, -7.316], [2.072, 1.385, -7.288], [6.236, 1.348, -7.192], [0.0, 10.478, -5.193], [6.231, 8.88, -5.193], [0.0, 4.557, -5.193], [6.231, 2.96, -5.193], [4.154, 10.478, -5.193], [2.077, 8.88, -5.193], [4.154, 4.557, -5.193], [2.077, 2.96, -5.193], [0.0, 0.0, -3.116], [6.231, 7.283, -3.116], [0.0, 5.92, -3.116], [6.231, 1.363, -3.116], [4.154, 0.0, -3.116], [2.077, 7.283, -3.116], [4.154, 5.92, -3.116], [2.077, 1.363, -3.116], [0.0, 10.478, -1.038], [6.231, 8.88, -1.038], [0.0, 4.557, -1.038], [6.231, 2.96, -1.038], [4.154, 10.478, -1.038], [2.077, 8.88, -1.038], [4.154, 4.557, -1.038], [2.077, 2.96, -1.038], [0.0, 0.0, 1.038], [6.231, 7.283, 1.038], [0.0, 5.92, 1.038], [6.231, 1.363, 1.038], [4.154, 0.0, 1.038], [2.077, 7.283, 1.038], [4.154, 5.92, 1.038], [2.077, 1.363, 1.038], [0.0, 10.478, 3.116], [6.231, 8.88, 3.116], [0.0, 4.557, 3.116], [6.231, 2.96, 3.116], [4.154, 10.478, 3.116], [2.077, 8.88, 3.116], [4.154, 4.557, 3.116], [2.077, 2.96, 3.116], [0.0, 0.0, 5.193], [6.231, 7.283, 5.193], [0.0, 5.92, 5.193], [6.231, 1.363, 5.193], [4.154, 0.0, 5.193], [2.077, 7.283, 5.193], [4.154, 5.92, 5.193], [2.077, 1.363, 5.193], [4.161, 10.403, 7.21], [0.0, 10.422, 7.227], [4.16, 4.618, 7.307], [8.279, 4.582, 7.304], [2.077, 3.039, 7.212], [6.203, 2.988, 7.254], [6.241, 8.813, 7.319], [2.075, 8.82, 7.316], [8.302, 11.914, 9.165], [4.113, 11.815, 9.2], [2.085, 1.361, 9.193], [6.198, 1.344, 9.287], [4.195, 5.922, 9.455], [8.301, 5.852, 9.465], [2.059, 7.214, 9.448], [6.266, 7.298, 9.51], [3.973, 10.446, 11.236], [8.28, 10.686, 11.263], [2.13, 2.899, 11.266], [6.195, 9.113, 11.431], [1.866, 8.899, 11.429], [4.215, 4.465, 11.465], [6.252, 2.835, 11.444], [0.059, 4.459, 11.545], [3.842, 11.709, 13.307], [0.094, 11.8, 13.479], [2.035, 1.538, 13.49], [6.153, 1.088, 13.543], [0.86, 4.966, 13.962], [4.103, 4.67, 13.975], [1.363, 8.26, 14.004], [6.492, 8.871, 14.062], [6.646, 4.858, 14.784], [3.97, 8.65, 14.898], [5.148, 10.937, 15.522], [8.3, 10.14, 15.56], [2.392, 3.201, 15.557], [7.856, 7.104, 15.6], [2.722, 6.444, 15.616], [5.56, 2.568, 15.586], [8.158, 2.774, 15.964], [2.506, 10.784, 16.049], [5.308, 6.688, 16.251], [3.656, 1.117, 16.728], [7.045, 0.512, 16.725], [0.911, 5.035, 16.942], [4.167, 4.485, 16.996], [1.406, 8.411, 17.04], [6.461, 8.992, 17.053], [6.707, 4.762, 17.73], [1.177, 0.81, 17.716], [3.934, 8.707, 17.748], [2.328, 3.118, 18.369], [5.097, 11.081, 18.301], [7.861, 7.069, 18.414], [5.574, 2.395, 18.334], [0.011, 10.346, 18.384], [2.77, 6.375, 18.401], [5.317, 6.73, 19.087], [8.086, 2.772, 19.013], [2.575, 10.692, 19.007], [4.152, 4.415, 19.867], [6.914, 0.464, 19.86], [1.383, 8.37, 19.885], [0.947, 5.089, 19.886], [3.732, 1.159, 19.852], [6.491, 9.044, 19.88], [6.707, 4.747, 20.596], [1.168, 0.805, 20.565], [3.934, 8.711, 20.597], [2.773, 6.425, 21.317], [5.552, 2.478, 21.287], [8.317, 10.371, 21.303], [2.325, 3.083, 21.297], [5.092, 10.977, 21.291], [7.87, 7.031, 21.327], [5.317, 6.729, 22.029], [8.092, 2.784, 22.016], [2.548, 10.676, 22.014], [0.934, 5.1, 22.725], [3.698, 1.156, 22.691], [6.463, 9.046, 22.723], [4.178, 4.409, 22.716], [6.941, 0.457, 22.698], [1.408, 8.358, 22.734], [3.943, 8.696, 23.434], [6.708, 4.758, 23.43], [1.168, 0.808, 23.413], [2.77, 6.396, 24.191], [5.535, 2.443, 24.16], [8.298, 10.337, 24.177], [7.877, 7.066, 24.184], [2.335, 3.12, 24.165], [5.098, 11.01, 24.169], [5.33, 6.724, 24.996], [8.094, 2.801, 24.938], [2.538, 10.651, 24.913], [1.355, 8.368, 25.678], [4.157, 4.451, 25.636], [6.926, 0.499, 25.611], [0.958, 5.102, 25.671], [3.714, 1.104, 25.61], [6.499, 8.988, 25.667]]}, "structure_relaxed_in_r2scan": {"lattice_angstrom": [[8.308, 0.0, 0.0], [0.0, 11.84, 0.0], [-0.024, 5.887, 42.056]], "species": ["Nb", "Nb", "Nb", "Ge", "Ge", "Ge", "Ge", "Ge", "Ge", "Ge", "As", "Ge", "Nb", "Nb", "Nb", "Nb", "Nb", "Nb", "Ge", "Ge", "Ge", "As", "As", "Ga", "Ga", "As", "Ga", "As", "Ga", "As", "As", "In", "In", "As", "In", "As", "In", "Ga", "Ga", "Ga", "As", "Ga", "As", "As", "As", "As", "In", "As", "In", "As", "In", "As", "In", "Ga", "As", "Ga", "As", "Ga", "As", "Ga", "As", "As", "In", "As", "In", "As", "In", "As", "In", "Ga", "As", "Ga", "As", "Ga", "As", "Ga", "As", "As", "In", "As", "In", "As", "In", "As", "In", "Ga", "As", "Ga", "As", "Ga", "As", "Ga", "As", "As", "As", "As", "As", "In", "In", "In", "In", "Ga", "Ga", "As", "As", "Ga", "Ga", "As", "As", "As", "As", "In", "In", "In", "As", "In", "As", "Ga", "Ge", "As", "As", "Ga", "Ga", "As", "As", "Ge", "Ge", "Nb", "Nb", "Nb", "Nb", "Nb", "Nb", "Ge", "Ge", "Ge", "Ge", "Ge", "Ge", "Ge", "Ge", "Ge", "Nb", "Nb", "Nb", "Ge", "Ge", "Ge", "Ge", "Ge", "Ge", "Ge", "Ge", "Ge", "Nb", "Nb", "Nb", "Nb", "Nb", "Nb", "Ge", "Ge", "Ge", "Ge", "Ge", "Ge", "Ge", "Ge", "Ge", "Nb", "Nb", "Nb", "Ge", "Ge", "Ge", "Ge", "Ge", "Ge", "Ge", "Ge", "Ge", "Nb", "Nb", "Nb", "Nb", "Nb", "Nb", "Ge", "Ge", "Ge", "Ge", "Ge", "Ge", "Ge", "Ge", "Ge"], "cartesian_positions_angstrom": [[1.201, 6.742, -15.74], [6.745, 10.722, -15.744], [3.939, 2.818, -15.708], [2.314, 9.066, -15.041], [5.624, 8.375, -15.06], [8.313, 4.444, -14.971], [5.11, 5.128, -14.992], [2.848, 0.496, -14.866], [7.84, 1.175, -14.761], [8.159, 8.694, -14.334], [2.568, 4.872, -14.268], [5.321, 0.804, -14.305], [1.484, 2.572, -13.599], [4.205, 10.213, -13.591], [6.941, 6.43, -13.641], [3.772, 7.16, -13.567], [1.012, 11.016, -13.54], [6.443, 3.187, -13.546], [6.756, 10.458, -12.903], [3.916, 3.035, -12.851], [1.173, 6.798, -12.786], [2.226, 9.092, -12.068], [5.729, 8.175, -12.004], [8.201, 4.525, -11.888], [4.979, 5.274, -11.892], [1.835, 1.038, -11.499], [4.212, 11.75, -11.369], [6.126, 1.623, -11.325], [7.957, 11.822, -11.047], [4.191, 4.596, -9.503], [0.093, 4.549, -9.386], [2.118, 2.899, -9.434], [2.052, 9.05, -9.39], [4.131, 10.595, -9.185], [6.024, 8.821, -9.391], [8.125, 10.377, -9.123], [6.275, 3.058, -9.164], [4.131, 5.878, -7.335], [0.037, 5.934, -7.304], [8.293, 11.859, -7.197], [2.093, 7.321, -7.37], [4.149, 11.899, -7.168], [6.211, 7.229, -7.321], [2.07, 1.373, -7.284], [6.235, 1.36, -7.205], [0.0, 10.478, -5.193], [6.231, 8.88, -5.193], [0.0, 4.557, -5.193], [6.231, 2.96, -5.193], [4.154, 10.478, -5.193], [2.077, 8.88, -5.193], [4.154, 4.557, -5.193], [2.077, 2.96, -5.193], [0.0, 0.0, -3.116], [6.231, 7.283, -3.116], [0.0, 5.92, -3.116], [6.231, 1.363, -3.116], [4.154, 0.0, -3.116], [2.077, 7.283, -3.116], [4.154, 5.92, -3.116], [2.077, 1.363, -3.116], [0.0, 10.478, -1.038], [6.231, 8.88, -1.038], [0.0, 4.557, -1.038], [6.231, 2.96, -1.038], [4.154, 10.478, -1.038], [2.077, 8.88, -1.038], [4.154, 4.557, -1.038], [2.077, 2.96, -1.038], [0.0, 0.0, 1.038], [6.231, 7.283, 1.038], [0.0, 5.92, 1.038], [6.231, 1.363, 1.038], [4.154, 0.0, 1.038], [2.077, 7.283, 1.038], [4.154, 5.92, 1.038], [2.077, 1.363, 1.038], [0.0, 10.478, 3.116], [6.231, 8.88, 3.116], [0.0, 4.557, 3.116], [6.231, 2.96, 3.116], [4.154, 10.478, 3.116], [2.077, 8.88, 3.116], [4.154, 4.557, 3.116], [2.077, 2.96, 3.116], [0.0, 0.0, 5.193], [6.231, 7.283, 5.193], [0.0, 5.92, 5.193], [6.231, 1.363, 5.193], [4.154, 0.0, 5.193], [2.077, 7.283, 5.193], [4.154, 5.92, 5.193], [2.077, 1.363, 5.193], [4.162, 10.406, 7.207], [0.001, 10.427, 7.22], [4.161, 4.625, 7.305], [8.28, 4.584, 7.296], [2.081, 3.041, 7.214], [6.203, 2.991, 7.256], [6.244, 8.816, 7.325], [2.074, 8.822, 7.321], [8.308, 11.912, 9.169], [4.118, 11.818, 9.202], [2.089, 1.366, 9.194], [6.199, 1.342, 9.284], [4.199, 5.925, 9.456], [8.301, 5.853, 9.457], [2.059, 7.217, 9.442], [6.268, 7.301, 9.504], [3.986, 10.436, 11.219], [8.286, 10.669, 11.252], [2.137, 2.907, 11.272], [6.203, 9.095, 11.449], [1.883, 8.884, 11.442], [4.211, 4.494, 11.475], [6.238, 2.854, 11.424], [0.055, 4.466, 11.537], [3.838, 11.674, 13.311], [0.061, 11.801, 13.471], [2.034, 1.529, 13.492], [6.121, 1.133, 13.539], [0.781, 4.977, 13.96], [4.17, 4.629, 13.997], [1.387, 8.317, 14.011], [6.443, 8.796, 14.064], [6.657, 4.843, 14.826], [3.946, 8.642, 14.866], [5.162, 10.911, 15.559], [8.247, 10.129, 15.545], [2.432, 3.236, 15.544], [7.892, 7.11, 15.604], [2.686, 6.415, 15.617], [5.543, 2.58, 15.627], [8.174, 2.765, 16.097], [2.477, 10.769, 16.139], [5.302, 6.662, 16.191], [3.668, 1.114, 16.747], [7.037, 0.505, 16.756], [0.918, 5.038, 16.959], [4.159, 4.51, 17.021], [1.392, 8.425, 17.031], [6.462, 8.952, 17.042], [6.703, 4.728, 17.71], [1.193, 0.816, 17.738], [3.925, 8.719, 17.694], [2.333, 3.132, 18.364], [5.098, 11.078, 18.314], [7.867, 7.053, 18.402], [5.556, 2.374, 18.331], [-0.002, 10.348, 18.376], [2.768, 6.382, 18.39], [5.319, 6.727, 19.094], [8.097, 2.782, 19.041], [2.555, 10.668, 19.03], [4.16, 4.418, 19.868], [6.934, 0.463, 19.843], [1.389, 8.354, 19.877], [0.951, 5.095, 19.882], [3.698, 1.145, 19.836], [6.483, 9.038, 19.862], [6.711, 4.743, 20.592], [1.164, 0.807, 20.588], [3.937, 8.706, 20.588], [2.765, 6.425, 21.332], [5.539, 2.464, 21.286], [8.309, 10.36, 21.311], [2.33, 3.091, 21.304], [5.102, 10.981, 21.29], [7.875, 7.032, 21.331], [5.322, 6.727, 22.027], [8.088, 2.776, 22.019], [2.553, 10.675, 22.008], [0.928, 5.101, 22.729], [3.695, 1.157, 22.703], [6.459, 9.05, 22.728], [4.178, 4.404, 22.72], [6.943, 0.45, 22.696], [1.405, 8.352, 22.734], [3.936, 8.701, 23.432], [6.703, 4.751, 23.425], [1.168, 0.805, 23.421], [2.762, 6.405, 24.2], [5.541, 2.44, 24.161], [8.309, 10.333, 24.187], [7.876, 7.058, 24.198], [2.333, 3.116, 24.176], [5.1, 11.008, 24.163], [5.322, 6.721, 24.968], [8.094, 2.795, 24.928], [2.548, 10.658, 24.912], [1.353, 8.351, 25.706], [4.146, 4.441, 25.659], [6.934, 0.475, 25.63], [0.958, 5.11, 25.699], [3.73, 1.125, 25.646], [6.501, 8.988, 25.686]]}}], "notes_on_the_results": {"notes": ["at electron barriers under 0.17 eV the Fermi level is inside r²SCAN's own conduction band, whose electrons may hold the barrier up", "the search could add or remove atoms at the chemical potentials given, as if from a reservoir, and the interface energy includes what that gained; had the two crystals been their only source, with pure elements left over or the alloy's proportions shifted, the same cells would give 1.16 J/m², or less if those elements reacted in turn", "the calculated gap is 0.2 to 0.4 eV narrower than the measured one"]}, "run_times": ["structure search with the learned potential PET-MAD, 3 runs (134 to 224 atoms): 892 to 1,252 s each on 16 vCPUs (AMD EPYC).", "r²SCAN relaxation in our DFT code (196 atoms): 503 s on 60 vCPUs (Intel Xeon).", "r²SCAN single point in our DFT code (196 atoms): 609 s on 60 vCPUs (Intel Xeon)."]}